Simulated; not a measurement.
{"material": "amorphous SiO₂/largely crystalline HfO₂ with an oxide layer of Be, at 10.9×10¹⁴ cations/cm²", "family": "thinner and thicker dipole layers between amorphous silica and largely crystalline hafnia", "design": {"dopant": "Be", "codopant": null, "share": 50, "cations": 12}, "added_cations_1e14_per_cm2": {"Be": 10.88}, "method": "Learned potentials made this structure. NEP89 quenched the two films, and PET-MAD relaxed them, and then, with every mass set to 25 u, melted the middle of the stack at 5000 K, held it at 3200 K for 4.5 ps, cooled it to 1400 K in 9 ps and then to 100 K, and relaxed it. r²SCAN at 500 eV (PAW, Γ point, dipole correction) then relaxed it for up to 12 steps, towards 0.12 eV/Å. Atoms tagged 0 stayed where the potentials put them, and those tagged 2 moved as one body. The undoped stacks' and crystalline oxides' values were calculated beforehand in the DFT code, with the same PAW files. A threshold shift is the vacuum step of a blank, which is the same stack with a layer of HfO₂, less this stack's. The blank's layer has as many cations as this one. What HSE06 adds to the blank is taken from a blank with eight. No cell was tested for whether bonds still join the silica to the hafnia.", "check_against_measurements": "At this dose the method failed its check. With La, Al and Y, mean shifts from the blank were 0.37 V off, where predicting no shift gives 0.29, though the three came out in the measured order. From the stack with no layer, which wasn't the check's zero, they were 0.20 V off. The measured values were interpolated or scaled from other doses, and the other elements and quantities are unchecked at this one. No measured shift was compared for Be.", "limits": "There is no silicon channel, gate metal or fixed charge, and the layer was put at the interface by hand. The potentials have no explicit long-range electrostatics. PET-MAD's energies favour large dipoles more than r²SCAN's do, so it probably exaggerates differences between layers. The slab's free faces can set its gap. The melt's height is fixed by an assumed volume for each oxide, which the added thickness mostly repeats.", "note": "This is one small glass. Its step scatters from glass to glass by 0.6 to 1.2 V, depending on the layer, so only the mean of many is a prediction. A state's shares are as the DFT code divides it among the atoms, and another division would give other shares.", "zero_of_the_shifts": "The blank only adds HfO₂ to HfO₂, which should shift nothing, yet its vacuum step lies 0.41 ± 0.05 V from that of the stack with no layer, for an unknown cause. So the zero of these shifts is unsure by about that much, and those from the blank were mostly more negative than the measured ones. This layer's mean shift is negative from the blank and positive from the stack with no layer, so the calculation doesn't show which way it moves a threshold.", "threshold_shift_of_all_cells_V": {"mean": -0.054, "standard_error": 0.084, "cells": 128, "mean_from_the_stack_with_no_layer": 0.356}, "r2SCAN": {"vacuum_step_hafnia_less_silica_eV": -0.769, "slab_gap_eV": 4.545, "highest_filled_state_shares": {"O": 0.95, "Si": 0.0, "Hf": 0.03, "Be": 0.02}, "lowest_empty_state_shares": {"O": 0.39, "Si": 0.0, "Hf": 0.6, "Be": 0.0}, "threshold_shift_V": -0.315, "largest_force_left_eV_per_angstrom": 0.087, "dopants": {"Be": {"effective_coordination_number": 3.32, "oxygen_bond_angstrom": 1.593, "share_of_its_oxygens_on_Si": 0.29, "share_of_its_oxygens_on_Hf": 0.81}}, "Si_O_Si_bridges": 43, "oxygens_on_one_Si": 10, "O_O_bonds": 0}, "structure_from_the_learned_potentials": {"cell_angstrom": [10.5, 10.5, 28.0], "elements": "O O O Si O O Si O O Si Si Si O O Si Si O Si O Si O Si Si Si O O Si O Si O O O Si Si O O Si O O Si O O Si O O O O O O O O O O Si O Si Si O O Si O O O O O O O O Si O O O O O O O Hf Hf Hf Hf Hf Hf O Hf O Hf O O O O Hf O Hf O O O Hf O O Hf O O O O O O Hf Hf O O O O Hf Hf O O O O O O O O O O Hf O O O O O Hf Hf Hf Hf O Hf O Hf O O O O O Hf Be Be Be O O Be Be O O Be Be O O Be O Be Be O O O O Be Be O", "tags": "100100001000001110111101111100100010100001000010111100110001100001110101211222212111111212221122221122111111212121212111212221212211222212121221111111111111111111111111", "positions_angstrom": [[1.651, 0.026, 12.859], [1.394, 6.51, 7.562], [8.62, 4.161, 5.304], [0.626, 6.761, 11.262], [8.257, 10.079, 8.844], [5.277, 7.773, 5.776], [3.845, 8.242, 6.344], [9.301, 0.424, 6.743], [5.242, 8.433, 10.164], [4.896, 7.31, 9.055], [1.675, 0.043, 8.93], [8.517, 4.153, 8.432], [9.757, 8.275, 7.476], [2.667, 0.768, 7.893], [8.719, 10.423, 10.404], [7.628, 2.856, 10.69], [6.918, 3.123, 12.114], [6.628, 7.547, 6.63], [4.211, 6.068, 9.817], [3.522, 0.974, 11.213], [4.16, 1.981, 10.112], [8.261, 9.352, 13.076], [4.367, 3.67, 6.347], [4.876, 8.685, 11.714], [10.293, 9.978, 10.723], [9.934, 6.199, 12.184], [8.915, 6.366, 13.461], [1.134, 8.109, 12.119], [2.022, 5.938, 6.179], [6.277, 7.185, 8.197], [7.877, 9.515, 11.478], [3.202, 4.806, 6.213], [3.911, 0.792, 6.882], [8.727, 9.536, 7.394], [6.551, 2.511, 9.554], [3.847, 7.892, 7.948], [0.517, 9.679, 12.17], [3.892, 2.138, 5.924], [4.679, 3.568, 7.936], [0.535, 7.675, 8.282], [0.061, 2.708, 6.473], [7.591, 5.529, 13.197], [7.195, 4.681, 5.975], [7.486, 8.92, 6.562], [1.434, 8.998, 8.526], [0.747, 5.16, 5.462], [5.628, 8.96, 15.138], [3.81, 9.864, 6.102], [0.12, 7.105, 9.767], [4.448, 10.256, 11.833], [5.893, 8.126, 12.784], [3.191, 1.975, 12.447], [7.202, 4.192, 7.513], [10.064, 4.243, 6.124], [8.311, 7.856, 13.714], [3.544, 6.022, 11.31], [5.148, 2.332, 8.865], [7.341, 6.294, 5.914], [0.371, 0.977, 8.729], [3.112, 2.305, 14.032], [2.336, 0.194, 10.396], [2.702, 7.331, 5.59], [9.688, 4.899, 7.575], [8.979, 2.593, 8.549], [5.714, 4.137, 5.497], [1.928, 5.781, 11.205], [4.416, 5.055, 12.207], [8.269, 4.292, 10.059], [9.943, 1.676, 7.597], [0.985, 9.811, 17.114], [5.21, 1.019, 7.878], [3.58, 7.596, 11.934], [9.781, 0.925, 22.696], [9.877, 2.031, 18.782], [6.463, 1.891, 18.952], [1.032, 3.318, 20.68], [2.784, 4.735, 21.161], [1.032, 2.072, 22.267], [8.037, 7.317, 22.271], [8.063, 8.529, 18.438], [6.284, 4.736, 21.16], [8.093, 3.175, 18.581], [2.45, 6.313, 14.022], [8.072, 1.902, 14.975], [9.796, 9.738, 19.084], [2.685, 0.529, 17.29], [4.45, 3.164, 14.355], [8.043, 8.566, 20.688], [8.279, 9.802, 17.005], [1.033, 5.846, 20.88], [9.784, 9.981, 21.174], [1.035, 8.567, 20.687], [1.023, 3.31, 18.478], [8.204, 2.001, 16.929], [9.787, 8.614, 22.65], [2.783, 8.615, 22.644], [8.033, 2.07, 22.266], [2.781, 3.368, 22.636], [3.73, 9.188, 16.835], [6.212, 5.45, 17.042], [9.782, 3.366, 22.641], [4.532, 0.597, 20.877], [3.001, 0.923, 14.972], [2.652, 2.011, 18.708], [6.164, 9.604, 18.932], [5.074, 3.631, 16.859], [4.274, 8.276, 18.51], [1.263, 5.022, 15.093], [4.535, 5.85, 20.872], [0.344, 4.826, 16.919], [6.28, 3.367, 22.631], [2.449, 7.176, 18.452], [2.781, 9.984, 21.17], [5.989, 4.42, 13.322], [2.788, 6.173, 22.689], [4.618, 6.373, 17.894], [8.035, 0.593, 20.881], [9.797, 7.194, 18.212], [9.782, 4.556, 19.102], [2.783, 4.527, 18.891], [2.782, 0.927, 22.692], [1.743, 3.156, 14.429], [1.031, 0.595, 20.882], [4.53, 3.323, 20.677], [6.282, 9.984, 21.169], [6.373, 4.493, 18.938], [6.284, 6.173, 22.688], [2.848, 5.45, 16.255], [8.039, 3.318, 20.679], [8.035, 5.846, 20.877], [9.793, 0.574, 17.296], [4.604, 2.847, 18.616], [4.531, 2.073, 22.261], [4.536, 7.319, 22.267], [9.784, 6.171, 22.693], [9.784, 4.733, 21.165], [6.971, 7.21, 17.532], [1.035, 7.318, 22.272], [8.3, 4.855, 17.084], [6.286, 8.615, 22.641], [2.751, 9.721, 19.056], [4.534, 8.572, 20.685], [6.28, 0.926, 22.69], [0.909, 8.419, 18.597], [0.308, 2.255, 15.337], [5.953, 0.56, 18.327], [5.79, 7.688, 14.258], [9.696, 3.385, 15.037], [6.846, 3.648, 15.015], [3.678, 6.055, 15.07], [4.131, 8.994, 15.393], [9.895, 0.961, 15.259], [9.795, 5.89, 14.78], [2.494, 10.227, 14.054], [6.274, 10.333, 14.924], [4.628, 0.995, 17.674], [6.107, 1.284, 15.398], [2.574, 7.72, 13.281], [5.251, 6.233, 14.898], [3.095, 5.777, 17.88], [5.522, 2.767, 15.547], [3.058, 8.827, 14.276], [7.514, 10.472, 13.975], [8.533, 1.487, 10.856], [1.073, 2.028, 16.79], [9.295, 4.644, 15.852], [9.69, 5.606, 17.908], [9.815, 9.746, 13.207]]}, "structure_after_r2SCAN": {"cell_angstrom": [10.5, 10.5, 28.0], "elements": "O O O Si O O Si O O Si Si Si O O Si Si O Si O Si O Si Si Si O O Si O Si O O O Si Si O O Si O O Si O O Si O O O O O O O O O O Si O Si Si O O Si O O O O O O O O Si O O O O O O O Hf Hf Hf Hf Hf Hf O Hf O Hf O O O O Hf O Hf O O O Hf O O Hf O O O O O O Hf Hf O O O O Hf Hf O O O O O O O O O O Hf O O O O O Hf Hf Hf Hf O Hf O Hf O O O O O Hf Be Be Be O O Be Be O O Be Be O O Be O Be Be O O O O Be Be O", "tags": "100100001000001110111101111100100010100001000010111100110001100001110101211222212111111212221122221122111111212121212111212221212211222212121221111111111111111111111111", "positions_angstrom": [[1.445, 0.162, 12.826], [1.394, 6.51, 7.562], [8.62, 4.161, 5.304], [0.531, 6.836, 11.237], [8.257, 10.079, 8.844], [5.277, 7.773, 5.776], [3.845, 8.242, 6.344], [9.301, 0.424, 6.743], [5.218, 8.471, 10.125], [4.896, 7.31, 9.055], [1.675, 0.043, 8.93], [8.517, 4.153, 8.432], [9.757, 8.275, 7.476], [2.667, 0.768, 7.893], [8.65, 10.44, 10.4], [7.607, 2.879, 10.723], [6.923, 3.132, 12.174], [6.628, 7.547, 6.63], [4.162, 6.081, 9.786], [3.476, 1.008, 11.174], [4.124, 1.996, 10.074], [8.11, 9.399, 13.052], [4.367, 3.67, 6.347], [4.787, 8.729, 11.655], [10.208, 9.997, 10.708], [9.786, 6.369, 12.134], [8.747, 6.487, 13.404], [1.082, 8.184, 12.06], [2.022, 5.938, 6.179], [6.277, 7.185, 8.197], [7.776, 9.537, 11.443], [3.202, 4.806, 6.213], [3.911, 0.792, 6.882], [8.727, 9.536, 7.394], [6.527, 2.534, 9.59], [3.847, 7.892, 7.948], [0.389, 9.716, 12.161], [3.892, 2.138, 5.924], [4.679, 3.568, 7.936], [0.535, 7.675, 8.282], [0.061, 2.708, 6.473], [7.464, 5.61, 13.072], [7.195, 4.681, 5.975], [7.486, 8.92, 6.562], [1.434, 8.998, 8.526], [0.747, 5.16, 5.462], [5.479, 9.094, 15.035], [3.81, 9.864, 6.102], [0.04, 7.133, 9.734], [4.406, 10.307, 11.8], [5.773, 8.142, 12.724], [3.074, 2.024, 12.358], [7.202, 4.192, 7.513], [10.064, 4.243, 6.124], [8.052, 7.924, 13.744], [3.43, 6.076, 11.249], [5.148, 2.332, 8.865], [7.341, 6.294, 5.914], [0.371, 0.977, 8.729], [2.952, 2.414, 13.924], [2.308, 0.181, 10.394], [2.702, 7.331, 5.59], [9.688, 4.899, 7.575], [8.979, 2.593, 8.549], [5.714, 4.137, 5.497], [1.814, 5.832, 11.148], [4.275, 5.095, 12.151], [8.258, 4.296, 10.059], [9.943, 1.676, 7.597], [0.754, 9.945, 16.919], [5.21, 1.019, 7.878], [3.477, 7.659, 11.822], [9.537, 1.059, 22.508], [9.65, 2.163, 18.612], [6.252, 2.008, 18.744], [0.788, 3.452, 20.492], [2.54, 4.87, 20.974], [0.787, 2.207, 22.08], [7.793, 7.452, 22.084], [7.826, 8.674, 18.242], [6.039, 4.871, 20.973], [7.868, 3.307, 18.4], [2.295, 6.412, 13.882], [7.89, 2.076, 14.769], [9.559, 9.884, 18.883], [2.453, 0.661, 17.126], [4.287, 3.269, 14.234], [7.799, 8.701, 20.501], [8.026, 9.958, 16.808], [0.789, 5.98, 20.693], [9.54, 10.116, 20.986], [0.791, 8.702, 20.5], [0.793, 3.446, 18.306], [8.033, 2.176, 16.727], [9.543, 8.748, 22.463], [2.539, 8.75, 22.456], [7.789, 2.205, 22.078], [2.537, 3.502, 22.449], [3.517, 9.318, 16.672], [6.001, 5.57, 16.87], [9.538, 3.501, 22.454], [4.288, 0.732, 20.69], [2.836, 1.042, 14.873], [2.414, 2.143, 18.54], [5.927, 9.737, 18.744], [4.819, 3.759, 16.709], [4.04, 8.397, 18.338], [1.078, 5.124, 14.94], [4.29, 5.984, 20.685], [0.126, 4.94, 16.76], [6.036, 3.501, 22.444], [2.206, 7.306, 18.249], [2.537, 10.118, 20.983], [5.864, 4.516, 13.243], [2.544, 6.307, 22.502], [4.396, 6.503, 17.723], [7.791, 0.728, 20.694], [9.562, 7.334, 18.031], [9.547, 4.697, 18.927], [2.546, 4.667, 18.723], [2.538, 1.062, 22.505], [1.578, 3.261, 14.256], [0.786, 0.73, 20.695], [4.286, 3.458, 20.49], [6.038, 10.119, 20.982], [6.147, 4.619, 18.759], [6.04, 6.308, 22.501], [2.644, 5.535, 16.108], [7.794, 3.452, 20.492], [7.791, 5.981, 20.69], [9.562, 0.713, 17.113], [4.372, 2.963, 18.452], [4.287, 2.207, 22.074], [4.292, 7.454, 22.08], [9.539, 6.306, 22.506], [9.54, 4.867, 20.978], [6.748, 7.337, 17.364], [0.79, 7.453, 22.085], [8.102, 5.006, 16.918], [6.041, 8.75, 22.454], [2.502, 9.846, 18.874], [4.29, 8.706, 20.498], [6.036, 1.061, 22.503], [0.679, 8.557, 18.411], [0.101, 2.389, 15.162], [5.724, 0.683, 18.131], [5.684, 7.788, 14.21], [9.533, 3.55, 14.845], [6.634, 3.83, 14.969], [3.493, 6.135, 14.94], [3.98, 9.129, 15.256], [9.678, 1.111, 15.046], [9.641, 6.044, 14.701], [2.338, 10.342, 13.968], [6.159, 10.459, 14.849], [4.392, 1.118, 17.504], [5.949, 1.429, 15.248], [2.449, 7.819, 13.166], [5.075, 6.338, 14.804], [2.876, 5.907, 17.718], [5.327, 2.893, 15.44], [2.93, 8.948, 14.129], [7.374, 10.582, 13.858], [8.496, 1.504, 10.865], [0.843, 2.168, 16.608], [9.164, 4.772, 15.747], [9.449, 5.755, 17.753], [9.693, 9.63, 13.199]]}, "run_times": ["melt and quench of 2 cells with the learned potential PET-MAD, 64 runs (168 atoms): 2,757 to 4,748 s each on 4 vCPUs (AMD EPYC, Intel Xeon).", "r²SCAN relaxation, 128 runs (168 atoms): 110 to 756 s each on 16 vCPUs (AMD EPYC, Intel Xeon).", "HSE06 single point, 4 runs (168 atoms): 396 to 638 s each on 16 vCPUs (AMD EPYC, Intel Xeon)."]}